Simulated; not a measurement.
{"formula": "Ni6CuAl", "space_group": "P4/mmm", "property": "magnetic ground state among collinear orders", "method": {"name": "r²SCAN", "program": "dft", "known_error": "On metals of V to Ni other than oxides and halides in our tests, it told rightly whether a magnet has a net moment or is an antiferromagnet in 82 of 96, made strong magnets' net moments 14% too large on average, and gave moments to 13 of 22 that have no magnetic order. Its competing phases and elements may have used any of our builds. Put on one zero, their energies agreed within 0.13 meV per atom in nine of ten, but about one magnetic run in fifty ended in another state."}, "notes": ["The moments are spins alone, and a site's is that within a sphere whose radius is about 0.4 of its atom's shortest bond.", "A label such as Ni1 counts that element's sites, in the structure's order.", "Moments that are too large can reverse the polarisation's sign, as they do in iron.", "In our tests r²SCAN made most magnetic metals' net moments too large, a few by over half. A weak moment can be several times too large, and even a large one may not be real."], "caution": "Some of these results are doubtful; see the notes after them.", "structure": {"cell": {"a": 3.51, "c": 7.044}, "sites": [["Ni", "1a", 0, 0, 0], ["Ni", "1b", 0, 0, 0.5], ["Ni", "4i", 0, 0.5, 0.2484], ["Cu", "1c", 0.5, 0.5, 0], ["Al", "1d", 0.5, 0.5, 0.5]], "relaxed_in": "r²SCAN", "starting_structure": "a calculated one from the Materials Project"}, "values": {"magnetic_order": "ferromagnetic", "kind_of_order_is_decided_in_this_method": true, "net_moment_μB_per_formula_unit": 2.88, "magnetisation_T": 0.39, "site_moments_μB": {"Ni1": 0.62, "Ni2": 0.43, "Ni3": 0.53, "Cu": 0.06, "Al": -0.03}, "spin_polarisation_at_fermi_level_percent": -50, "list_of_orders": [{"order": "parallel spins", "energy_meV_per_magnetic_atom": 0}, {"order": "spins opposed in all of the Ni1–Ni1 pairs at 3.51 Å and all of the Ni1–Ni2 pairs at 3.52 Å (0.3 μB on only 1/3 of the Ni)", "energy_meV_per_magnetic_atom": 44}, {"order": "spins opposed in half of the Ni1–Ni3 pairs at 2.48 Å, half of the Ni3–Ni3 pairs at 2.48 Å, all of the Ni1–Ni1 pairs at 3.51 Å and half of the Ni1–Ni2 pairs at 3.52 Å (0.2 μB on Ni)", "energy_meV_per_magnetic_atom": 44}]}, "ground_state": {"method": "r²SCAN", "program": "dft", "energy_above_hull_meV_per_atom": 38}, "notes_on_the_results": {"notes": ["By their coarse meshes of k-points, the list's energies can be several meV off.", "The polarisation is averaged over about 0.1 eV, and is negative since it favours the minority spin.", "This is the lowest state found from 16 collinear starts. The list's distances and energies, per Ni, are from rougher runs with fewer k-points, on the structure relaxed from parallel spins. With the full k-points, and relaxed only where that promised a gain, the best other state lies 42 meV per Ni higher. The list leaves out further states, from +44 up."]}}